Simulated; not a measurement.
{"material": "amorphous La₀.₈Sc₀.₂O₁.₅ on GaN", "family": "amorphous insulators on GaN and silicon carbide", "design": {"channel": "GaN", "host": "La", "guest": "Sc", "share": 0.2, "nitrogen": 0}, "what": "one periodic stack of amorphous La₀.₈Sc₀.₂O₁.₅ and GaN(0001), with two interfaces", "formula": "Ga120La32Sc8H18N120O69", "method": "Quenched from the melt with the learned potential PET-MAD, and partly relaxed in r²SCAN with the channel's inner planes held. The barriers use this stack's line-up, HSE06 edges for the channel, and dielectric-dependent PBE0 edges for the vibrating glass. The channel is two mirrored halves, whose backs are capped with hydrogen and face each other across a gap.", "check_against_measurements": {"summary": "Barriers for holes were compared with 18 photoemission values from three groups, mostly of simple oxides on GaN. A change of insulator within one group's values was 0.63 eV off, against 1.03 eV for predicting no change, but among the metal oxides alone it was hardly better than predicting no change. Barriers for electrons failed the same check (1.6 eV off, no better than no change), and oxynitrides, the interface's own dipole and the other properties are unchecked.", "properties": {"barrier for holes": {"bar": "missed, with an error in a change of 0.63 eV, where 0.5 was allowed and predicting no change gives 1.03", "least_change_taken_as_resolved": "0.65 eV"}}, "failed": {"barrier for electrons": "an error in a change of 1.63 eV, against a bar of 0.50 and 1.60 for predicting no change"}}, "known_limit": "Against 12 measured cases on GaN and SiC, ten of this method's conduction edges were within about 0.8 eV, as often high as low. MgO's was about 3 eV too low, and that of an oxide of Al and Ti 1.5 eV too high. So a change in the barrier for electrons between insulators was no better than predicting none.", "caveats": ["By our own rule, a cell is partly crystallised if its cations' strongest Bragg peak is over half a perfect crystal's. Glassy ones have 0.15 to 0.4 of it, and some lie between.", "The hybrid's gaps of these glasses can miss those of real films by about 2 eV either way. Silica's is 9.9 eV against a measured 8.9 (Afanas'ev and Stesmans, 2000), and MgO's barriers on GaN are 2.3 eV for holes and 0.1 for electrons, against a measured 1.2 and 2.8 (Supardan and colleagues, 2019)."], "against_photoemission": "This very pair wasn't compared. In the check's La₂O₃ on GaN, the barrier for holes is 0.97 eV below one group's measured value. This design may miss by another amount.", "quench_ps": 13.8, "partly_crystallised": false, "strongest_bragg_peak_of_the_cations": 0.395, "barriers_ev": {"electrons": 1.937, "holes": 0.234}, "r2scan_gap_at_one_k_point_ev": 1.963, "largest_force_left_ev_angstrom": 0.672, "structure_from_learned_potential": {"lattice_angstrom": [[9.567, 5.524, 0.0], [-9.567, 5.524, 0.0], [0.0, 0.0, 48.003]], "sites_fractional": [["Ga", 0.9944, 0.4945, 0.5867], ["Ga", 0.1652, 0.8343, 0.5761], ["Ga", 0.0013, 0.0033, 0.5886], ["Ga", 0.149, 0.3162, 0.583], ["Ga", 0.3356, 0.6691, 0.5752], ["Ga", 0.3325, 0.1705, 0.5856], ["Ga", 0.4912, 0.4979, 0.5854], ["Ga", 0.6694, 0.8365, 0.5867], ["Ga", 0.4924, 0.9974, 0.5856], ["Ga", 0.6634, 0.3326, 0.5866], ["Ga", 0.8276, 0.6606, 0.5761], ["Ga", 0.8276, 0.1678, 0.5882], ["N", 0.1639, 0.6653, 0.5712], ["N", 0.3299, 0.0018, 0.5702], ["N", 0.164, 0.1594, 0.5707], ["N", 0.3213, 0.4939, 0.5707], ["N", 0.5036, 0.8351, 0.5706], ["N", 0.499, 0.336, 0.5715], ["N", 0.6619, 0.6657, 0.5716], ["N", 0.8358, 0.0035, 0.5731], ["N", 0.6592, 0.1639, 0.5723], ["N", 0.8328, 0.497, 0.5705], ["N", 0.9955, 0.8316, 0.5713], ["N", 0.99, 0.3302, 0.5707], ["Ga", 0.164, 0.6641, 0.5286], ["Ga", 0.3362, 0.0035, 0.5294], ["Ga", 0.1665, 0.165, 0.5305], ["Ga", 0.3317, 0.4962, 0.5294], ["Ga", 0.5038, 0.8369, 0.5295], ["Ga", 0.5005, 0.3334, 0.531], ["Ga", 0.6633, 0.6668, 0.5298], ["Ga", 0.8348, 0.0022, 0.532], ["Ga", 0.6671, 0.167, 0.5315], ["Ga", 0.8329, 0.4965, 0.5296], ["Ga", 0.999, 0.8357, 0.5289], ["Ga", 0.9977, 0.3318, 0.5306], ["N", 0.0, 0.5, 0.5171], ["N", 0.1667, 0.8333, 0.5171], ["N", 0.0, 0.0, 0.5171], ["N", 0.1667, 0.3333, 0.5171], ["N", 0.3333, 0.6667, 0.5171], ["N", 0.3333, 0.1667, 0.5171], ["N", 0.5, 0.5, 0.5171], ["N", 0.6667, 0.8333, 0.5171], ["N", 0.5, 0.0, 0.5171], ["N", 0.6667, 0.3333, 0.5171], ["N", 0.8333, 0.6667, 0.5171], ["N", 0.8333, 0.1667, 0.5171], ["Ga", 0.0, 0.5, 0.4763], ["Ga", 0.1667, 0.8333, 0.4763], ["Ga", 0.0, 0.0, 0.4763], ["Ga", 0.1667, 0.3333, 0.4763], ["Ga", 0.3333, 0.6667, 0.4763], ["Ga", 0.3333, 0.1667, 0.4763], ["Ga", 0.5, 0.5, 0.4763], ["Ga", 0.6667, 0.8333, 0.4763], ["Ga", 0.5, 0.0, 0.4763], ["Ga", 0.6667, 0.3333, 0.4763], ["Ga", 0.8333, 0.6667, 0.4763], ["Ga", 0.8333, 0.1667, 0.4763], ["N", 0.1667, 0.6667, 0.463], ["N", 0.3333, 1.0, 0.463], ["N", 0.1667, 0.1667, 0.463], ["N", 0.3333, 0.5, 0.463], ["N", 0.5, 0.8333, 0.463], ["N", 0.5, 0.3333, 0.463], ["N", 0.6667, 0.6667, 0.463], ["N", 0.8333, 1.0, 0.463], ["N", 0.6667, 0.1667, 0.463], ["N", 0.8333, 0.5, 0.463], ["N", 0.0, 0.8333, 0.463], ["N", 1.0, 0.3333, 0.463], ["Ga", 0.1667, 0.6667, 0.4222], ["Ga", 0.3333, 1.0, 0.4222], ["Ga", 0.1667, 0.1667, 0.4222], ["Ga", 0.3333, 0.5, 0.4222], ["Ga", 0.5, 0.8333, 0.4222], ["Ga", 0.5, 0.3333, 0.4222], ["Ga", 0.6667, 0.6667, 0.4222], ["Ga", 0.8333, 1.0, 0.4222], ["Ga", 0.6667, 0.1667, 0.4222], ["Ga", 0.8333, 0.5, 0.4222], ["Ga", 0.0, 0.8333, 0.4222], ["Ga", 1.0, 0.3333, 0.4222], ["N", 0.0, 0.5, 0.4089], ["N", 0.1667, 0.8333, 0.4089], ["N", 0.0, 0.0, 0.4089], ["N", 0.1667, 0.3333, 0.4089], ["N", 0.3333, 0.6667, 0.4089], ["N", 0.3333, 0.1667, 0.4089], ["N", 0.5, 0.5, 0.4089], ["N", 0.6667, 0.8333, 0.4089], ["N", 0.5, 0.0, 0.4089], ["N", 0.6667, 0.3333, 0.4089], ["N", 0.8333, 0.6667, 0.4089], ["N", 0.8333, 0.1667, 0.4089], ["Ga", 0.0, 0.5, 0.3681], ["Ga", 0.1667, 0.8333, 0.3681], ["Ga", 0.0, 0.0, 0.3681], ["Ga", 0.1667, 0.3333, 0.3681], ["Ga", 0.3333, 0.6667, 0.3681], ["Ga", 0.3333, 0.1667, 0.3681], ["Ga", 0.5, 0.5, 0.3681], ["Ga", 0.6667, 0.8333, 0.3681], ["Ga", 0.5, 0.0, 0.3681], ["Ga", 0.6667, 0.3333, 0.3681], ["Ga", 0.8333, 0.6667, 0.3681], ["Ga", 0.8333, 0.1667, 0.3681], ["N", 0.1667, 0.6667, 0.3547], ["N", 0.3333, 1.0, 0.3547], ["N", 0.1667, 0.1667, 0.3547], ["N", 0.3333, 0.5, 0.3547], ["N", 0.5, 0.8333, 0.3547], ["N", 0.5, 0.3333, 0.3547], ["N", 0.6667, 0.6667, 0.3547], ["N", 0.8333, 1.0, 0.3547], ["N", 0.6667, 0.1667, 0.3547], ["N", 0.8333, 0.5, 0.3547], ["N", 0.0, 0.8333, 0.3547], ["N", 1.0, 0.3333, 0.3547], ["H", 0.3333, 1.0, 0.3335], ["H", 0.1667, 0.1667, 0.3335], ["H", 0.3333, 0.5, 0.3335], ["H", 0.5, 0.8333, 0.3335], ["H", 0.6667, 0.6667, 0.3335], ["H", 0.6667, 0.1667, 0.3335], ["H", 0.8333, 0.5, 0.3335], ["H", 0.0, 0.8333, 0.3335], ["H", 1.0, 0.3333, 0.3335], ["Ga", 0.0057, 0.5021, 0.997], ["Ga", 0.1743, 0.8413, 0.9997], ["Ga", 0.0038, 0.9981, 0.0034], ["Ga", 0.1707, 0.3254, 0.9997], ["Ga", 0.3349, 0.6711, 0.0018], ["Ga", 0.3401, 0.1684, 0.0107], ["Ga", 0.4958, 0.5014, 0.9976], ["Ga", 0.666, 0.8287, 0.0009], ["Ga", 0.5066, 0.0003, 0.9977], ["Ga", 0.6698, 0.3347, 0.9983], ["Ga", 0.8377, 0.6707, 0.9985], ["Ga", 0.8415, 0.1629, 0.9982], ["N", 0.1664, 0.6701, 0.0131], ["N", 0.3438, 0.0021, 0.0142], ["N", 0.1707, 0.1647, 0.016], ["N", 0.3318, 0.4994, 0.0131], ["N", 0.5041, 0.8368, 0.0139], ["N", 0.5057, 0.339, 0.0132], ["N", 0.667, 0.6619, 0.0127], ["N", 0.8341, 0.9964, 0.0139], ["N", 0.6732, 0.1685, 0.0112], ["N", 0.8371, 0.5011, 0.0112], ["N", 0.0033, 0.8308, 0.014], ["N", 0.0049, 0.3333, 0.0116], ["Ga", 0.1657, 0.6663, 0.0538], ["Ga", 0.3345, 0.9968, 0.0554], ["Ga", 0.165, 0.167, 0.0563], ["Ga", 0.3334, 0.4998, 0.0538], ["Ga", 0.5009, 0.8342, 0.0543], ["Ga", 0.5045, 0.338, 0.0549], ["Ga", 0.6671, 0.666, 0.0536], ["Ga", 0.8325, 0.9998, 0.0544], ["Ga", 0.6677, 0.1667, 0.0529], ["Ga", 0.8348, 0.5008, 0.0529], ["Ga", 1.0, 0.8318, 0.0544], ["Ga", 0.0003, 0.3338, 0.0531], ["N", 0.0, 0.5, 0.0674], ["N", 0.1667, 0.8333, 0.0674], ["N", 0.0, 0.0, 0.0674], ["N", 0.1667, 0.3333, 0.0674], ["N", 0.3333, 0.6667, 0.0674], ["N", 0.3333, 0.1667, 0.0674], ["N", 0.5, 0.5, 0.0674], ["N", 0.6667, 0.8333, 0.0674], ["N", 0.5, 0.0, 0.0674], ["N", 0.6667, 0.3333, 0.0674], ["N", 0.8333, 0.6667, 0.0674], ["N", 0.8333, 0.1667, 0.0674], ["Ga", 0.0, 0.5, 0.1082], ["Ga", 0.1667, 0.8333, 0.1082], ["Ga", 0.0, 0.0, 0.1082], ["Ga", 0.1667, 0.3333, 0.1082], ["Ga", 0.3333, 0.6667, 0.1082], ["Ga", 0.3333, 0.1667, 0.1082], ["Ga", 0.5, 0.5, 0.1082], ["Ga", 0.6667, 0.8333, 0.1082], ["Ga", 0.5, 0.0, 0.1082], ["Ga", 0.6667, 0.3333, 0.1082], ["Ga", 0.8333, 0.6667, 0.1082], ["Ga", 0.8333, 0.1667, 0.1082], ["N", 0.1667, 0.6667, 0.1215], ["N", 0.3333, 1.0, 0.1215], ["N", 0.1667, 0.1667, 0.1215], ["N", 0.3333, 0.5, 0.1215], ["N", 0.5, 0.8333, 0.1215], ["N", 0.5, 0.3333, 0.1215], ["N", 0.6667, 0.6667, 0.1215], ["N", 0.8333, 1.0, 0.1215], ["N", 0.6667, 0.1667, 0.1215], ["N", 0.8333, 0.5, 0.1215], ["N", 0.0, 0.8333, 0.1215], ["N", 1.0, 0.3333, 0.1215], ["Ga", 0.1667, 0.6667, 0.1623], ["Ga", 0.3333, 1.0, 0.1623], ["Ga", 0.1667, 0.1667, 0.1623], ["Ga", 0.3333, 0.5, 0.1623], ["Ga", 0.5, 0.8333, 0.1623], ["Ga", 0.5, 0.3333, 0.1623], ["Ga", 0.6667, 0.6667, 0.1623], ["Ga", 0.8333, 1.0, 0.1623], ["Ga", 0.6667, 0.1667, 0.1623], ["Ga", 0.8333, 0.5, 0.1623], ["Ga", 0.0, 0.8333, 0.1623], ["Ga", 1.0, 0.3333, 0.1623], ["N", 0.0, 0.5, 0.1756], ["N", 0.1667, 0.8333, 0.1756], ["N", 0.0, 0.0, 0.1756], ["N", 0.1667, 0.3333, 0.1756], ["N", 0.3333, 0.6667, 0.1756], ["N", 0.3333, 0.1667, 0.1756], ["N", 0.5, 0.5, 0.1756], ["N", 0.6667, 0.8333, 0.1756], ["N", 0.5, 0.0, 0.1756], ["N", 0.6667, 0.3333, 0.1756], ["N", 0.8333, 0.6667, 0.1756], ["N", 0.8333, 0.1667, 0.1756], ["Ga", 0.0, 0.5, 0.2164], ["Ga", 0.1667, 0.8333, 0.2164], ["Ga", 0.0, 0.0, 0.2164], ["Ga", 0.1667, 0.3333, 0.2164], ["Ga", 0.3333, 0.6667, 0.2164], ["Ga", 0.3333, 0.1667, 0.2164], ["Ga", 0.5, 0.5, 0.2164], ["Ga", 0.6667, 0.8333, 0.2164], ["Ga", 0.5, 0.0, 0.2164], ["Ga", 0.6667, 0.3333, 0.2164], ["Ga", 0.8333, 0.6667, 0.2164], ["Ga", 0.8333, 0.1667, 0.2164], ["N", 0.1667, 0.6667, 0.2298], ["N", 0.3333, 1.0, 0.2298], ["N", 0.1667, 0.1667, 0.2298], ["N", 0.3333, 0.5, 0.2298], ["N", 0.5, 0.8333, 0.2298], ["N", 0.5, 0.3333, 0.2298], ["N", 0.6667, 0.6667, 0.2298], ["N", 0.8333, 1.0, 0.2298], ["N", 0.6667, 0.1667, 0.2298], ["N", 0.8333, 0.5, 0.2298], ["N", 0.0, 0.8333, 0.2298], ["N", 1.0, 0.3333, 0.2298], ["H", 0.3333, 1.0, 0.251], ["H", 0.1667, 0.1667, 0.251], ["H", 0.3333, 0.5, 0.251], ["H", 0.5, 0.8333, 0.251], ["H", 0.6667, 0.6667, 0.251], ["H", 0.6667, 0.1667, 0.251], ["H", 0.8333, 0.5, 0.251], ["H", 0.0, 0.8333, 0.251], ["H", 1.0, 0.3333, 0.251], ["O", 0.7058, 0.8848, 0.7894], ["Sc", 0.1228, 0.6488, 0.6813], ["La", 0.8566, 0.9367, 0.9374], ["La", 0.2389, 0.116, 0.9429], ["La", 0.0337, 0.1582, 0.665], ["La", 0.7844, 0.0465, 0.8643], ["O", 0.1515, 0.9549, 0.8168], ["La", 0.0214, 0.3875, 0.7322], ["O", 0.5174, 0.9974, 0.9586], ["O", 0.9226, 0.6816, 0.8018], ["O", 0.2544, 0.2637, 0.8408], ["La", 0.2674, 0.9771, 0.6515], ["Sc", 0.4966, 0.5314, 0.7569], ["O", 0.3935, 0.6872, 0.9093], ["O", 0.8503, 0.1389, 0.9599], ["O", 0.0266, 0.4404, 0.6768], ["O", 0.0099, 0.187, 0.7142], ["O", 0.5848, 0.8951, 0.8411], ["O", 0.7599, 0.1775, 0.6803], ["O", 0.6554, 0.8116, 0.9621], ["La", 0.1475, 0.7342, 0.815], ["O", 0.7973, 0.1746, 0.8262], ["O", 0.1965, 0.7348, 0.718], ["O", 0.4421, 0.9514, 0.6215], ["O", 0.1288, 0.4084, 0.8945], ["O", 0.376, 0.8953, 0.7898], ["O", 0.0724, 0.4835, 0.8295], ["O", 0.3142, 0.2156, 0.8992], ["O", 0.272, 0.4997, 0.7322], ["O", 0.8033, 0.1737, 0.626], ["La", 0.335, 0.1282, 0.7898], ["O", 0.4545, 0.5027, 0.6217], ["O", 0.3403, 0.691, 0.9641], ["La", 0.6261, 0.0389, 0.7932], ["O", 0.067, 0.9397, 0.9124], ["O", 0.0114, 0.4985, 0.6239], ["La", 0.2338, 0.4094, 0.8067], ["O", 0.4784, 0.491, 0.9595], ["O", 0.902, 0.9209, 0.8527], ["O", 0.3409, 0.0971, 0.7419], ["O", 0.1124, 0.278, 0.6201], ["O", 0.8688, 0.5826, 0.9029], ["O", 0.3942, 0.0276, 0.866], ["La", 0.6204, 0.9859, 0.6529], ["La", 0.1276, 0.9061, 0.7223], ["La", 0.7079, 0.18, 0.9343], ["O", 0.0272, 0.5166, 0.9582], ["O", 0.3418, 0.335, 0.7731], ["Sc", 0.834, 0.3485, 0.6529], ["O", 0.3796, 0.6077, 0.8437], ["O", 0.6976, 0.3851, 0.6787], ["O", 0.4611, 0.0576, 0.6782], ["O", 0.6719, 0.5355, 0.7661], ["O", 0.824, 0.9343, 0.6815], ["O", 0.7836, 0.4641, 0.8445], ["La", 0.9745, 0.4693, 0.8741], ["O", 0.1359, 0.7252, 0.8657], ["O", 0.6755, 0.9598, 0.9104], ["La", 0.5701, 0.2629, 0.864], ["O", 0.2775, 0.3802, 0.673], ["Sc", 0.6894, 0.4666, 0.8058], ["La", 0.6532, 0.5088, 0.934], ["O", 0.1909, 0.2945, 0.9625], ["La", 0.0474, 0.7229, 0.9342], ["La", 0.7324, 0.5606, 0.7115], ["La", 0.7948, 0.6615, 0.8638], ["La", 0.6128, 0.195, 0.7123], ["La", 0.3826, 0.8031, 0.8707], ["O", 0.6819, 0.0707, 0.7445], ["O", 0.0413, 0.7703, 0.6719], ["La", 0.505, 0.3665, 0.6517], ["O", 0.6806, 0.8403, 0.6242], ["O", 0.8487, 0.6925, 0.9591], ["La", 0.2503, 0.2515, 0.7258], ["O", 0.653, 0.331, 0.9594], ["O", 0.3102, 0.6978, 0.6656], ["Sc", 0.5047, 0.821, 0.9411], ["O", 0.1781, 0.0782, 0.6858], ["O", 0.6308, 0.6065, 0.6719], ["O", 0.0131, 0.9716, 0.6255], ["O", 0.7545, 0.2437, 0.8864], ["La", 0.8136, 0.9688, 0.7318], ["O", 0.0335, 0.0101, 0.7573], ["O", 0.7964, 0.393, 0.7843], ["La", 0.2142, 0.4843, 0.94], ["La", 0.4372, 0.6028, 0.6936], ["Sc", 0.9074, 0.5844, 0.7632], ["La", 0.1769, 0.0286, 0.8664], ["La", 0.8304, 0.7849, 0.6507], ["O", 0.2011, 0.8942, 0.9627], ["La", 0.2313, 0.4974, 0.6376], ["O", 0.9131, 0.7366, 0.7376], ["O", 0.4196, 0.6188, 0.7859], ["O", 0.0266, 0.3062, 0.7793], ["Sc", 0.551, 0.7208, 0.818], ["O", 0.8516, 0.4509, 0.729], ["O", 0.3469, 0.1702, 0.6231], ["La", 0.3411, 0.7315, 0.7528], ["O", 0.5373, 0.2654, 0.8155], ["O", 0.6868, 0.3697, 0.6235], ["O", 0.4858, 0.4297, 0.7187], ["O", 0.653, 0.6209, 0.825], ["La", 0.9233, 0.8922, 0.7985], ["O", 0.5828, 0.4843, 0.8853], ["O", 0.5666, 0.7199, 0.7318], ["La", 0.3424, 0.4264, 0.8769], ["O", 0.1036, 0.6121, 0.7711], ["O", 0.0286, 0.0136, 0.966], ["Sc", 0.918, 0.3501, 0.8056]]}, "structure_after_r2scan": {"lattice_angstrom": [[9.567, 5.524, 0.0], [-9.567, 5.524, 0.0], [0.0, 0.0, 48.003]], "sites_fractional": [["Ga", 0.9898, 0.493, 0.5865], ["Ga", 0.164, 0.834, 0.5778], ["Ga", 0.0009, 0.9977, 0.5881], ["Ga", 0.1465, 0.3141, 0.585], ["Ga", 0.3345, 0.6684, 0.5767], ["Ga", 0.3304, 0.1691, 0.5863], ["Ga", 0.4874, 0.4972, 0.5863], ["Ga", 0.6684, 0.8366, 0.5869], ["Ga", 0.4873, 0.9941, 0.586], ["Ga", 0.6595, 0.3311, 0.5873], ["Ga", 0.8264, 0.6603, 0.577], ["Ga", 0.8262, 0.167, 0.5889], ["N", 0.1624, 0.6645, 0.5714], ["N", 0.3277, 0.0017, 0.5701], ["N", 0.1626, 0.1596, 0.5711], ["N", 0.3181, 0.4924, 0.571], ["N", 0.5022, 0.834, 0.5705], ["N", 0.4961, 0.3356, 0.5718], ["N", 0.6602, 0.665, 0.5719], ["N", 0.8361, 0.0032, 0.5732], ["N", 0.656, 0.1622, 0.5727], ["N", 0.8281, 0.4949, 0.5706], ["N", 0.9942, 0.8283, 0.5698], ["N", 0.9886, 0.3294, 0.571], ["Ga", 0.1642, 0.6645, 0.5294], ["Ga", 0.3353, 0.0031, 0.5299], ["Ga", 0.1664, 0.1653, 0.531], ["Ga", 0.3309, 0.4961, 0.5301], ["Ga", 0.5032, 0.8364, 0.5299], ["Ga", 0.5, 0.3334, 0.5315], ["Ga", 0.6633, 0.6667, 0.5304], ["Ga", 0.835, 0.0024, 0.5323], ["Ga", 0.6664, 0.1667, 0.5321], ["Ga", 0.8323, 0.4966, 0.53], ["Ga", 0.9992, 0.8351, 0.529], ["Ga", 0.9977, 0.3315, 0.5312], ["N", 0.0, 0.5, 0.5171], ["N", 0.1667, 0.8333, 0.5171], ["N", 0.0, 0.0, 0.5171], ["N", 0.1667, 0.3333, 0.5171], ["N", 0.3333, 0.6667, 0.5171], ["N", 0.3333, 0.1667, 0.5171], ["N", 0.5, 0.5, 0.5171], ["N", 0.6667, 0.8333, 0.5171], ["N", 0.5, 0.0, 0.5171], ["N", 0.6667, 0.3333, 0.5171], ["N", 0.8333, 0.6667, 0.5171], ["N", 0.8333, 0.1667, 0.5171], ["Ga", 0.0, 0.5, 0.4763], ["Ga", 0.1667, 0.8333, 0.4763], ["Ga", 0.0, 0.0, 0.4763], ["Ga", 0.1667, 0.3333, 0.4763], ["Ga", 0.3333, 0.6667, 0.4763], ["Ga", 0.3333, 0.1667, 0.4763], ["Ga", 0.5, 0.5, 0.4763], ["Ga", 0.6667, 0.8333, 0.4763], ["Ga", 0.5, 0.0, 0.4763], ["Ga", 0.6667, 0.3333, 0.4763], ["Ga", 0.8333, 0.6667, 0.4763], ["Ga", 0.8333, 0.1667, 0.4763], ["N", 0.1667, 0.6667, 0.463], ["N", 0.3333, 1.0, 0.463], ["N", 0.1667, 0.1667, 0.463], ["N", 0.3333, 0.5, 0.463], ["N", 0.5, 0.8333, 0.463], ["N", 0.5, 0.3333, 0.463], ["N", 0.6667, 0.6667, 0.463], ["N", 0.8333, 1.0, 0.463], ["N", 0.6667, 0.1667, 0.463], ["N", 0.8333, 0.5, 0.463], ["N", 0.0, 0.8333, 0.463], ["N", 1.0, 0.3333, 0.463], ["Ga", 0.1667, 0.6667, 0.4222], ["Ga", 0.3333, 1.0, 0.4222], ["Ga", 0.1667, 0.1667, 0.4222], ["Ga", 0.3333, 0.5, 0.4222], ["Ga", 0.5, 0.8333, 0.4222], ["Ga", 0.5, 0.3333, 0.4222], ["Ga", 0.6667, 0.6667, 0.4222], ["Ga", 0.8333, 1.0, 0.4222], ["Ga", 0.6667, 0.1667, 0.4222], ["Ga", 0.8333, 0.5, 0.4222], ["Ga", 0.0, 0.8333, 0.4222], ["Ga", 1.0, 0.3333, 0.4222], ["N", 0.0, 0.5, 0.4089], ["N", 0.1667, 0.8333, 0.4089], ["N", 0.0, 0.0, 0.4089], ["N", 0.1667, 0.3333, 0.4089], ["N", 0.3333, 0.6667, 0.4089], ["N", 0.3333, 0.1667, 0.4089], ["N", 0.5, 0.5, 0.4089], ["N", 0.6667, 0.8333, 0.4089], ["N", 0.5, 0.0, 0.4089], ["N", 0.6667, 0.3333, 0.4089], ["N", 0.8333, 0.6667, 0.4089], ["N", 0.8333, 0.1667, 0.4089], ["Ga", 0.0, 0.5, 0.3681], ["Ga", 0.1667, 0.8333, 0.3681], ["Ga", 0.0, 0.0, 0.3681], ["Ga", 0.1667, 0.3333, 0.3681], ["Ga", 0.3333, 0.6667, 0.3681], ["Ga", 0.3333, 0.1667, 0.3681], ["Ga", 0.5, 0.5, 0.3681], ["Ga", 0.6667, 0.8333, 0.3681], ["Ga", 0.5, 0.0, 0.3681], ["Ga", 0.6667, 0.3333, 0.3681], ["Ga", 0.8333, 0.6667, 0.3681], ["Ga", 0.8333, 0.1667, 0.3681], ["N", 0.1667, 0.6667, 0.3547], ["N", 0.3333, 1.0, 0.3547], ["N", 0.1667, 0.1667, 0.3547], ["N", 0.3333, 0.5, 0.3547], ["N", 0.5, 0.8333, 0.3547], ["N", 0.5, 0.3333, 0.3547], ["N", 0.6667, 0.6667, 0.3547], ["N", 0.8333, 1.0, 0.3547], ["N", 0.6667, 0.1667, 0.3547], ["N", 0.8333, 0.5, 0.3547], ["N", 0.0, 0.8333, 0.3547], ["N", 1.0, 0.3333, 0.3547], ["H", 0.3333, 1.0, 0.3335], ["H", 0.1667, 0.1667, 0.3335], ["H", 0.3333, 0.5, 0.3335], ["H", 0.5, 0.8333, 0.3335], ["H", 0.6667, 0.6667, 0.3335], ["H", 0.6667, 0.1667, 0.3335], ["H", 0.8333, 0.5, 0.3335], ["H", 0.0, 0.8333, 0.3335], ["H", 1.0, 0.3333, 0.3335], ["Ga", 0.0066, 0.5046, 0.9966], ["Ga", 0.1745, 0.8417, 0.9992], ["Ga", 0.0036, 0.9984, 0.003], ["Ga", 0.1724, 0.3273, 0.0001], ["Ga", 0.3361, 0.6714, 0.002], ["Ga", 0.3401, 0.1688, 0.0104], ["Ga", 0.499, 0.5033, 0.9971], ["Ga", 0.6679, 0.8302, 0.0007], ["Ga", 0.507, 0.9998, 0.9977], ["Ga", 0.6699, 0.3343, 0.9981], ["Ga", 0.8385, 0.6714, 0.9975], ["Ga", 0.8422, 0.1643, 0.9979], ["N", 0.1676, 0.6714, 0.0132], ["N", 0.3442, 0.0026, 0.0142], ["N", 0.1706, 0.1647, 0.0161], ["N", 0.3347, 0.5007, 0.0134], ["N", 0.5055, 0.8371, 0.0141], ["N", 0.5061, 0.3391, 0.0132], ["N", 0.6692, 0.6637, 0.0128], ["N", 0.8353, 0.9982, 0.0139], ["N", 0.6736, 0.1685, 0.0115], ["N", 0.8375, 0.5018, 0.0111], ["N", 0.0037, 0.8313, 0.0138], ["N", 0.0059, 0.3351, 0.0116], ["Ga", 0.1656, 0.6664, 0.0535], ["Ga", 0.3346, 0.9968, 0.055], ["Ga", 0.1649, 0.1669, 0.0561], ["Ga", 0.3339, 0.5001, 0.0537], ["Ga", 0.5011, 0.8343, 0.0542], ["Ga", 0.5047, 0.3382, 0.0545], ["Ga", 0.6675, 0.6663, 0.0532], ["Ga", 0.8324, 1.0, 0.0541], ["Ga", 0.6679, 0.1668, 0.0527], ["Ga", 0.8349, 0.5011, 0.0525], ["Ga", 0.9997, 0.8316, 0.0539], ["Ga", 0.0002, 0.3341, 0.0528], ["N", 0.0, 0.5, 0.0674], ["N", 0.1667, 0.8333, 0.0674], ["N", 0.0, 0.0, 0.0674], ["N", 0.1667, 0.3333, 0.0674], ["N", 0.3333, 0.6667, 0.0674], ["N", 0.3333, 0.1667, 0.0674], ["N", 0.5, 0.5, 0.0674], ["N", 0.6667, 0.8333, 0.0674], ["N", 0.5, 0.0, 0.0674], ["N", 0.6667, 0.3333, 0.0674], ["N", 0.8333, 0.6667, 0.0674], ["N", 0.8333, 0.1667, 0.0674], ["Ga", 0.0, 0.5, 0.1082], ["Ga", 0.1667, 0.8333, 0.1082], ["Ga", 0.0, 0.0, 0.1082], ["Ga", 0.1667, 0.3333, 0.1082], ["Ga", 0.3333, 0.6667, 0.1082], ["Ga", 0.3333, 0.1667, 0.1082], ["Ga", 0.5, 0.5, 0.1082], ["Ga", 0.6667, 0.8333, 0.1082], ["Ga", 0.5, 0.0, 0.1082], ["Ga", 0.6667, 0.3333, 0.1082], ["Ga", 0.8333, 0.6667, 0.1082], ["Ga", 0.8333, 0.1667, 0.1082], ["N", 0.1667, 0.6667, 0.1215], ["N", 0.3333, 1.0, 0.1215], ["N", 0.1667, 0.1667, 0.1215], ["N", 0.3333, 0.5, 0.1215], ["N", 0.5, 0.8333, 0.1215], ["N", 0.5, 0.3333, 0.1215], ["N", 0.6667, 0.6667, 0.1215], ["N", 0.8333, 1.0, 0.1215], ["N", 0.6667, 0.1667, 0.1215], ["N", 0.8333, 0.5, 0.1215], ["N", 0.0, 0.8333, 0.1215], ["N", 1.0, 0.3333, 0.1215], ["Ga", 0.1667, 0.6667, 0.1623], ["Ga", 0.3333, 1.0, 0.1623], ["Ga", 0.1667, 0.1667, 0.1623], ["Ga", 0.3333, 0.5, 0.1623], ["Ga", 0.5, 0.8333, 0.1623], ["Ga", 0.5, 0.3333, 0.1623], ["Ga", 0.6667, 0.6667, 0.1623], ["Ga", 0.8333, 1.0, 0.1623], ["Ga", 0.6667, 0.1667, 0.1623], ["Ga", 0.8333, 0.5, 0.1623], ["Ga", 0.0, 0.8333, 0.1623], ["Ga", 1.0, 0.3333, 0.1623], ["N", 0.0, 0.5, 0.1756], ["N", 0.1667, 0.8333, 0.1756], ["N", 0.0, 0.0, 0.1756], ["N", 0.1667, 0.3333, 0.1756], ["N", 0.3333, 0.6667, 0.1756], ["N", 0.3333, 0.1667, 0.1756], ["N", 0.5, 0.5, 0.1756], ["N", 0.6667, 0.8333, 0.1756], ["N", 0.5, 0.0, 0.1756], ["N", 0.6667, 0.3333, 0.1756], ["N", 0.8333, 0.6667, 0.1756], ["N", 0.8333, 0.1667, 0.1756], ["Ga", 0.0, 0.5, 0.2164], ["Ga", 0.1667, 0.8333, 0.2164], ["Ga", 0.0, 0.0, 0.2164], ["Ga", 0.1667, 0.3333, 0.2164], ["Ga", 0.3333, 0.6667, 0.2164], ["Ga", 0.3333, 0.1667, 0.2164], ["Ga", 0.5, 0.5, 0.2164], ["Ga", 0.6667, 0.8333, 0.2164], ["Ga", 0.5, 0.0, 0.2164], ["Ga", 0.6667, 0.3333, 0.2164], ["Ga", 0.8333, 0.6667, 0.2164], ["Ga", 0.8333, 0.1667, 0.2164], ["N", 0.1667, 0.6667, 0.2298], ["N", 0.3333, 1.0, 0.2298], ["N", 0.1667, 0.1667, 0.2298], ["N", 0.3333, 0.5, 0.2298], ["N", 0.5, 0.8333, 0.2298], ["N", 0.5, 0.3333, 0.2298], ["N", 0.6667, 0.6667, 0.2298], ["N", 0.8333, 1.0, 0.2298], ["N", 0.6667, 0.1667, 0.2298], ["N", 0.8333, 0.5, 0.2298], ["N", 0.0, 0.8333, 0.2298], ["N", 1.0, 0.3333, 0.2298], ["H", 0.3333, 1.0, 0.251], ["H", 0.1667, 0.1667, 0.251], ["H", 0.3333, 0.5, 0.251], ["H", 0.5, 0.8333, 0.251], ["H", 0.6667, 0.6667, 0.251], ["H", 0.6667, 0.1667, 0.251], ["H", 0.8333, 0.5, 0.251], ["H", 0.0, 0.8333, 0.251], ["H", 1.0, 0.3333, 0.251], ["O", 0.7154, 0.8953, 0.7878], ["Sc", 0.0912, 0.6327, 0.6883], ["La", 0.8581, 0.9385, 0.936], ["La", 0.24, 0.1219, 0.9428], ["La", 0.9992, 0.1761, 0.6715], ["La", 0.7831, 0.0446, 0.8637], ["O", 0.1589, 0.9611, 0.8197], ["La", 0.0094, 0.3857, 0.7405], ["O", 0.5154, 0.9916, 0.9592], ["O", 0.9288, 0.6938, 0.803], ["O", 0.2646, 0.2721, 0.8416], ["La", 0.2408, 0.9687, 0.6519], ["Sc", 0.4996, 0.5383, 0.7577], ["O", 0.3941, 0.68, 0.9098], ["O", 0.8501, 0.1427, 0.9598], ["O", 0.0106, 0.4233, 0.675], ["O", 0.9948, 0.1835, 0.7195], ["O", 0.5855, 0.8991, 0.8395], ["O", 0.7489, 0.1724, 0.6798], ["O", 0.6612, 0.8174, 0.9624], ["La", 0.1554, 0.7429, 0.8169], ["O", 0.7796, 0.1862, 0.8295], ["O", 0.1961, 0.7597, 0.7203], ["O", 0.4201, 0.9305, 0.6206], ["O", 0.1324, 0.4043, 0.8956], ["O", 0.372, 0.9036, 0.7904], ["O", 0.0798, 0.4909, 0.8318], ["O", 0.3214, 0.2253, 0.901], ["O", 0.255, 0.5032, 0.7331], ["O", 0.7906, 0.1707, 0.626], ["La", 0.3268, 0.1269, 0.7876], ["O", 0.446, 0.5034, 0.6222], ["O", 0.3446, 0.6889, 0.9645], ["La", 0.618, 0.0427, 0.7951], ["O", 0.0688, 0.9491, 0.9123], ["O", 0.9961, 0.5007, 0.6237], ["La", 0.2365, 0.4178, 0.8082], ["O", 0.4911, 0.4963, 0.9593], ["O", 0.8927, 0.916, 0.8515], ["O", 0.3612, 0.1175, 0.7375], ["O", 0.0997, 0.2742, 0.6214], ["O", 0.8727, 0.5888, 0.9019], ["O", 0.4048, 0.0327, 0.8681], ["La", 0.6062, 0.9829, 0.6527], ["La", 0.1244, 0.9223, 0.7229], ["La", 0.7012, 0.1736, 0.9338], ["O", 0.031, 0.5244, 0.9582], ["O", 0.3499, 0.3493, 0.7735], ["Sc", 0.8147, 0.3442, 0.6539], ["O", 0.3894, 0.6149, 0.8441], ["O", 0.6822, 0.3789, 0.6809], ["O", 0.4441, 0.0471, 0.677], ["O", 0.6771, 0.5382, 0.7639], ["O", 0.801, 0.937, 0.6825], ["O", 0.7999, 0.4604, 0.8398], ["La", 0.9843, 0.4716, 0.8761], ["O", 0.1454, 0.73, 0.8696], ["O", 0.6676, 0.9553, 0.91], ["La", 0.5862, 0.2621, 0.8605], ["O", 0.2667, 0.3851, 0.6753], ["Sc", 0.6885, 0.4625, 0.8019], ["La", 0.6594, 0.5051, 0.9321], ["O", 0.199, 0.2996, 0.9635], ["La", 0.0529, 0.7324, 0.9317], ["La", 0.7329, 0.5677, 0.7119], ["La", 0.8043, 0.6608, 0.8598], ["La", 0.5759, 0.176, 0.7127], ["La", 0.3901, 0.8058, 0.8718], ["O", 0.6401, 0.0467, 0.7445], ["O", 0.0155, 0.7557, 0.6758], ["La", 0.4929, 0.3671, 0.6527], ["O", 0.6777, 0.8449, 0.6243], ["O", 0.8505, 0.6918, 0.9585], ["La", 0.2494, 0.2625, 0.7261], ["O", 0.6513, 0.326, 0.9597], ["O", 0.2783, 0.683, 0.6697], ["Sc", 0.5061, 0.8175, 0.941], ["O", 0.1588, 0.0779, 0.6855], ["O", 0.6285, 0.61, 0.6719], ["O", 0.0191, 0.9412, 0.6227], ["O", 0.7617, 0.2513, 0.8877], ["La", 0.7729, 0.9461, 0.7339], ["O", 0.104, 0.0447, 0.7641], ["O", 0.8188, 0.4118, 0.7796], ["La", 0.2131, 0.4842, 0.94], ["La", 0.4274, 0.6046, 0.6937], ["Sc", 0.9235, 0.614, 0.7633], ["La", 0.1901, 0.041, 0.8669], ["La", 0.8266, 0.7945, 0.6527], ["O", 0.2014, 0.8968, 0.9627], ["La", 0.2057, 0.4963, 0.6396], ["O", 0.9039, 0.7737, 0.7421], ["O", 0.4231, 0.6286, 0.7861], ["O", 0.0158, 0.3058, 0.7855], ["Sc", 0.5582, 0.7234, 0.8174], ["O", 0.9029, 0.5117, 0.7252], ["O", 0.3432, 0.1661, 0.6238], ["La", 0.3419, 0.745, 0.753], ["O", 0.5497, 0.2578, 0.8114], ["O", 0.6746, 0.3674, 0.6242], ["O", 0.4823, 0.4432, 0.719], ["O", 0.6462, 0.6066, 0.823], ["La", 0.9391, 0.9082, 0.7978], ["O", 0.5944, 0.4864, 0.8834], ["O", 0.5595, 0.7269, 0.7323], ["La", 0.3561, 0.4354, 0.8773], ["O", 0.1116, 0.6271, 0.7734], ["O", 0.0245, 0.0152, 0.9658], ["Sc", 0.9088, 0.3661, 0.8102]]}, "definitions": "The barrier for holes is the channel's valence edge less the insulator's, and that for electrons is the insulator's conduction edge less the channel's. By our own rule, the glass's valence edge passes over one filled level for every 20 anions, which in oxides usually puts it 0.2 to 0.7 eV under the highest, and with nitrogen can put it further. Its conduction edge passes over up to as many empty levels that are spread over fewer than ten atoms.", "run_times": ["r²SCAN and HSE06 on the channel's crystal (4 atoms): 11 s on 16 vCPUs (Intel Xeon).", "melt, quench and vibrations of the glass with PET-MAD, 6 runs (100 atoms): 1,864 to 2,225 s each on 4 vCPUs (AMD EPYC).", "r²SCAN relaxation of the glass in the DFT code, 6 runs (100 atoms): 293 to 573 s each on 16 vCPUs (AMD EPYC, Intel Xeon).", "levels of the glass in the DFT code, once with HSE06 and twice with dielectric-dependent PBE0, 6 runs (100 atoms): 297 to 589 s each on 16 vCPUs (AMD EPYC, Intel Xeon).", "melt and quench of the insulator on the channel with PET-MAD, 10 runs (277 atoms): 613 to 1,543 s each on 16 vCPUs (AMD EPYC, Intel Xeon).", "r²SCAN relaxation of the stack in the DFT code, 10 runs (367 atoms): 450 to 1,700 s each on 16 vCPUs (AMD EPYC, Intel Xeon)."]}